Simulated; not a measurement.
{"material": "amorphous SiO₂/largely crystalline HfO₂ with an oxide layer of 75% Ca and 25% Ti", "family": "dipole layers between amorphous silica and largely crystalline hafnia", "design": {"dopant": "Ti", "codopant": "Ca", "share": 75}, "added_cations_1e14_per_cm2": {"Ca": 5.44, "Ti": 1.81}, "method": "Learned potentials made this structure. NEP89 quenched the two films, and PET-MAD relaxed them, and then, with every mass set to 25 u, melted the middle of the stack at 5000 K, held it at 3200 K for 4.5 ps, cooled it to 1400 K in 9 ps and then to 100 K, and relaxed it. r²SCAN at 500 eV (PAW, Γ point, dipole correction) then relaxed it for up to 12 steps, towards 0.12 eV/Å. Atoms tagged 0 stayed where the potentials put them, and those tagged 2 moved as one body. The undoped stacks' and crystalline oxides' values were calculated beforehand in the DFT code, with the same PAW files. A threshold shift is the vacuum step of a blank, which is the same stack with a layer of HfO₂, less this stack's.", "check_against_measurements": "This method missed its check: for six elements, differences between mean shifts were 0.32 V off, where 0.25 was allowed and predicting no change gives 0.44. That supports a large change's direction, and not its size. The other quantities are unchecked. No measured shift was compared for Ca. Measured with Ti alone, in other stacks: about +0.25 V for 1 nm of its oxide (Maeng et al., Applied Physics Letters 96, 082905, 2010).", "limits": "There is no silicon channel, gate metal or fixed charge, and the layer was put at the interface by hand. The potentials have no explicit long-range electrostatics. PET-MAD's energies favour large dipoles more than r²SCAN's do, so it probably exaggerates differences between layers. The slab's free faces can set its gap. The melt's height is fixed by an assumed volume for each oxide, which the added thickness mostly repeats.", "note": "This is one small glass. Its step scatters from glass to glass by 0.6 to 1.2 V, depending on the layer, so only the mean of many is a prediction. A state's shares are as the DFT code divides it among the atoms, and another division would give other shares.", "zero_of_the_shifts": "The blank only adds HfO₂ to HfO₂, which should shift nothing, yet its vacuum step lies 0.26 ± 0.05 V from that of the stack with no layer, for an unknown cause. So the zero of these shifts is unsure by about that much, and those from the blank were mostly more negative than the measured ones.", "threshold_shift_of_all_cells_V": {"mean": -0.563, "standard_error": 0.072, "cells": 128, "mean_from_the_stack_with_no_layer": -0.298}, "r2SCAN": {"vacuum_step_hafnia_less_silica_eV": -1.063, "slab_gap_eV": 2.973, "highest_filled_state_shares": {"Si": 0.01, "O": 0.94, "Hf": 0.03, "Ca": 0.01, "Ti": 0.01}, "lowest_empty_state_shares": {"Si": 0.01, "O": 0.22, "Hf": 0.02, "Ca": 0.01, "Ti": 0.74}, "threshold_shift_V": -1.242, "largest_force_left_eV_per_angstrom": 0.116, "dopants": {"Ca": {"effective_coordination_number": 4.65, "oxygen_bond_angstrom": 2.373, "share_of_its_oxygens_on_Si": 0.73, "share_of_its_oxygens_on_Hf": 0.41}, "Ti": {"effective_coordination_number": 4.45, "oxygen_bond_angstrom": 1.883, "share_of_its_oxygens_on_Si": 0.5, "share_of_its_oxygens_on_Hf": 0.4}}, "Si_O_Si_bridges": 36, "oxygens_on_one_Si": 24, "O_O_bonds": 0}, "structure_from_the_learned_potentials": {"cell_angstrom": [10.5, 10.5, 29.0], "elements": "Si O Si Si Si O O Si O O Si O O O O O Si O Si O O O O Si O Si Si O O O O Si O O O Si Si Si O O O Si Si Si Si O Si O O O O O O Si O O Si O O O O O O O O O Si O O Si O O Hf Hf O O O O Hf O Hf O O O O O O O Hf O O O O Hf Hf O O O Hf Hf O O Hf Hf O O O Hf O O O O O O O Hf Hf O Hf O O O O O O O O Hf O Hf O Hf Hf O O Hf O Hf O Hf O Hf Hf O O Ca O O O O Ca O O Ca Ti O Ti O Ca O Ca Ca", "tags": "000101000001100001110101011000110100001110110110101011000011010011101011212221211122111211212222122122212211221122212211112211121211211221221111111111111111111111", "positions_angstrom": [[4.517, 4.554, 6.347], [3.075, 4.313, 7.04], [4.161, 9.939, 6.364], [4.3, 9.327, 15.907], [8.043, 7.101, 6.429], [4.256, 0.963, 10.37], [4.951, 3.144, 5.69], [3.866, 0.668, 8.844], [1.1, 3.578, 8.707], [8.564, 9.489, 8.795], [5.426, 1.963, 6.707], [7.534, 0.093, 10.896], [8.494, 1.814, 12.659], [9.339, 2.092, 8.435], [1.422, 2.11, 6.599], [8.844, 5.83, 5.833], [1.598, 0.598, 7.18], [0.166, 6.946, 15.25], [6.56, 4.92, 13.924], [7.626, 7.957, 10.9], [9.036, 8.365, 6.491], [6.7, 6.278, 14.853], [6.899, 2.22, 7.273], [4.479, 4.365, 16.074], [2.257, 0.732, 8.658], [4.975, 5.269, 11.051], [8.38, 9.278, 10.402], [7.51, 6.721, 7.927], [4.508, 1.939, 8.061], [8.569, 0.456, 6.538], [9.899, 9.303, 11.003], [0.683, 9.246, 11.978], [5.689, 4.797, 7.453], [3.645, 6.187, 11.123], [2.621, 10.382, 6.144], [6.006, 6.187, 8.226], [9.541, 4.578, 6.548], [8.461, 1.982, 7.054], [1.706, 8.086, 11.382], [5.902, 5.881, 9.832], [10.271, 4.063, 15.382], [9.264, 9.726, 7.328], [4.511, 2.23, 11.417], [2.657, 7.003, 12.14], [1.624, 3.633, 7.154], [0.176, 3.228, 20.077], [7.223, 0.928, 12.251], [5.227, 0.574, 5.892], [4.665, 3.727, 10.709], [0.638, 4.596, 6.289], [2.205, 1.551, 18.678], [5.017, 7.252, 7.505], [6.804, 10.451, 13.467], [9.65, 7.698, 14.173], [9.304, 4.631, 8.182], [4.519, 5.859, 5.356], [5.155, 7.275, 5.878], [0.322, 10.137, 7.373], [5.887, 5.439, 12.452], [5.964, 1.972, 12.076], [6.736, 7.377, 5.494], [1.388, 0.157, 12.095], [4.384, 8.617, 5.457], [4.37, 9.854, 8.003], [0.46, 2.566, 13.369], [9.841, 3.712, 10.614], [2.124, 0.162, 19.644], [8.979, 3.137, 6.032], [2.862, 8.581, 15.771], [10.008, 3.449, 9.067], [3.246, 2.314, 12.366], [3.866, 2.986, 20.014], [3.722, 2.864, 22.124], [10.252, 5.463, 16.893], [8.966, 1.453, 21.639], [3.724, 1.492, 23.599], [1.975, 3.982, 21.822], [3.996, 7.755, 19.858], [0.224, 2.868, 22.12], [3.486, 3.076, 16.098], [5.49, 1.808, 19.53], [9.968, 5.562, 19.03], [5.471, 1.454, 21.638], [3.72, 6.752, 23.569], [1.078, 3.876, 17.584], [4.449, 9.794, 17.471], [9.283, 1.672, 18.355], [1.977, 9.239, 21.81], [5.362, 9.169, 19.22], [3.836, 0.085, 19.937], [7.223, 4.312, 23.643], [1.245, 6.877, 17.491], [3.719, 4.31, 23.644], [0.226, 8.122, 22.09], [5.471, 5.46, 23.208], [8.971, 3.979, 21.828], [1.308, 1.04, 16.214], [3.729, 9.548, 23.628], [8.976, 0.198, 23.216], [8.801, 7.232, 19.308], [5.471, 3.98, 21.832], [0.225, 4.312, 23.637], [7.226, 8.119, 22.094], [1.971, 7.251, 19.311], [0.222, 6.752, 23.562], [5.468, 6.707, 21.616], [5.139, 4.782, 17.507], [5.386, 5.976, 19.107], [5.48, 9.237, 21.813], [1.975, 6.712, 21.612], [8.869, 6.913, 13.052], [3.529, 7.695, 13.339], [7.22, 1.494, 23.6], [0.227, 9.55, 23.628], [0.225, 1.493, 23.589], [8.803, 3.887, 19.309], [3.727, 8.12, 22.092], [7.22, 6.752, 23.571], [10.275, 2.413, 16.689], [2.995, 5.437, 19.26], [8.842, 3.959, 17.38], [3.591, 5.595, 15.529], [8.967, 6.708, 21.613], [7.229, 9.549, 23.634], [8.513, 6.774, 17.209], [2.026, 9.288, 18.692], [5.879, 7.484, 17.851], [1.974, 5.46, 23.201], [5.634, 3.956, 14.896], [7.22, 2.866, 22.125], [0.176, 7.807, 20.057], [9.077, 0.219, 19.638], [8.972, 5.46, 23.203], [7.064, 8.107, 20.026], [7.152, 2.834, 19.996], [5.478, 0.198, 23.217], [1.979, 1.456, 21.637], [2.013, 3.661, 19.351], [8.975, 9.237, 21.811], [1.978, 0.198, 23.214], [7.307, 5.478, 19.448], [3.358, 1.334, 16.96], [2.322, 6.853, 14.815], [8.841, 1.831, 15.365], [4.078, 0.346, 15.252], [1.162, 2.286, 11.308], [0.2, 8.805, 13.53], [0.507, 0.179, 20.063], [5.241, 1.798, 17.572], [5.719, 8.702, 15.447], [8.497, 5.727, 11.281], [8.438, 8.375, 15.114], [6.732, 0.16, 19.439], [6.738, 8.236, 13.108], [7.118, 7.465, 16.165], [1.719, 6.046, 13.058], [9.332, 2.915, 13.898], [9.142, 9.135, 18.451], [6.539, 1.225, 15.321], [7.96, 4.297, 13.5], [2.162, 1.14, 13.947], [0.603, 9.118, 16.934]]}, "structure_after_r2SCAN": {"cell_angstrom": [10.5, 10.5, 29.0], "elements": "Si O Si Si Si O O Si O O Si O O O O O Si O Si O O O O Si O Si Si O O O O Si O O O Si Si Si O O O Si Si Si Si O Si O O O O O O Si O O Si O O O O O O O O O Si O O Si O O Hf Hf O O O O Hf O Hf O O O O O O O Hf O O O O Hf Hf O O O Hf Hf O O Hf Hf O O O Hf O O O O O O O Hf Hf O Hf O O O O O O O O Hf O Hf O Hf Hf O O Hf O Hf O Hf O Hf Hf O O Ca O O O O Ca O O Ca Ti O Ti O Ca O Ca Ca", "tags": "000101000001100001110101011000110100001110110110101011000011010011101011212221211122111211212222122122212211221122212211112211121211211221221111111111111111111111", "positions_angstrom": [[4.517, 4.554, 6.347], [3.075, 4.313, 7.04], [4.161, 9.939, 6.364], [4.53, 9.221, 15.639], [8.043, 7.101, 6.429], [4.317, 0.882, 10.352], [4.951, 3.144, 5.69], [3.866, 0.668, 8.844], [1.1, 3.578, 8.707], [8.564, 9.489, 8.795], [5.426, 1.963, 6.707], [7.42, -0.224, 10.946], [8.658, 1.683, 12.309], [9.339, 2.092, 8.435], [1.422, 2.11, 6.599], [8.844, 5.83, 5.833], [1.598, 0.598, 7.18], [0.332, 6.962, 15.099], [6.736, 4.796, 13.774], [7.686, 7.714, 10.753], [9.036, 8.365, 6.491], [6.986, 6.143, 14.672], [6.899, 2.22, 7.273], [4.82, 4.331, 16.033], [2.257, 0.732, 8.658], [5.002, 5.154, 11.021], [8.377, 9.088, 10.35], [7.51, 6.721, 7.927], [4.508, 1.939, 8.061], [8.569, 0.456, 6.538], [9.886, 9.156, 10.94], [0.738, 9.072, 11.795], [5.689, 4.797, 7.453], [3.632, 6.0, 11.094], [2.621, 10.382, 6.144], [6.006, 6.187, 8.226], [9.541, 4.578, 6.548], [8.461, 1.982, 7.054], [1.598, 7.746, 11.328], [5.87, 5.83, 9.805], [10.46, 3.994, 15.036], [9.264, 9.726, 7.328], [4.605, 2.121, 11.418], [2.671, 6.814, 12.136], [1.624, 3.633, 7.154], [0.471, 2.967, 19.764], [7.326, 0.805, 12.196], [5.227, 0.574, 5.892], [4.738, 3.598, 10.685], [0.638, 4.596, 6.289], [2.532, 1.27, 18.374], [5.017, 7.252, 7.505], [7.03, 10.436, 13.51], [9.823, 7.722, 14.048], [9.304, 4.631, 8.182], [4.519, 5.859, 5.356], [5.155, 7.275, 5.878], [0.322, 10.137, 7.373], [5.908, 5.314, 12.408], [6.061, 1.842, 12.048], [6.736, 7.377, 5.494], [1.562, -0.083, 11.688], [4.384, 8.617, 5.457], [4.37, 9.854, 8.003], [0.644, 2.218, 13.226], [9.909, 3.678, 10.622], [2.427, -0.107, 19.343], [8.979, 3.137, 6.032], [3.037, 8.569, 15.572], [10.008, 3.449, 9.067], [3.336, 2.144, 12.362], [4.176, 2.728, 19.705], [4.039, 2.621, 21.811], [10.471, 5.306, 16.56], [9.282, 1.21, 21.326], [4.041, 1.249, 23.286], [2.292, 3.739, 21.509], [4.314, 7.498, 19.556], [0.54, 2.625, 21.807], [3.753, 3.109, 16.148], [5.836, 1.65, 19.21], [10.335, 5.389, 18.694], [5.788, 1.211, 21.325], [4.037, 6.509, 23.257], [1.285, 3.632, 17.26], [4.737, 9.688, 17.195], [9.656, 1.356, 17.907], [2.294, 8.996, 21.497], [5.609, 9.029, 18.928], [4.108, -0.191, 19.701], [7.54, 4.07, 23.33], [1.682, 6.599, 17.053], [4.036, 4.067, 23.332], [0.543, 7.879, 21.778], [5.788, 5.217, 22.895], [9.288, 3.736, 21.515], [1.592, 0.887, 15.904], [4.045, 9.305, 23.316], [9.292, -0.045, 22.903], [9.142, 7.035, 19.032], [5.787, 3.737, 21.52], [0.542, 4.069, 23.324], [7.542, 7.876, 21.782], [2.282, 6.976, 18.956], [0.539, 6.509, 23.249], [5.785, 6.464, 21.303], [5.548, 4.69, 17.442], [5.889, 5.941, 18.994], [5.797, 8.994, 21.5], [2.292, 6.469, 21.299], [9.08, 6.934, 12.91], [3.526, 7.67, 13.22], [7.537, 1.251, 23.287], [0.544, 9.307, 23.316], [0.542, 1.25, 23.277], [9.156, 3.728, 19.02], [4.044, 7.877, 21.779], [7.537, 6.509, 23.258], [10.554, 2.264, 16.292], [3.134, 5.154, 18.976], [9.1, 3.748, 17.102], [4.044, 5.608, 15.439], [9.284, 6.466, 21.3], [7.546, 9.306, 23.321], [8.771, 6.583, 16.966], [2.34, 9.029, 18.394], [6.183, 7.386, 17.568], [2.291, 5.217, 22.888], [5.917, 3.814, 14.83], [7.537, 2.623, 21.812], [0.519, 7.577, 19.737], [9.383, 0.074, 19.318], [9.289, 5.217, 22.89], [7.277, 7.782, 19.708], [7.526, 2.603, 19.675], [5.795, -0.045, 22.904], [2.295, 1.213, 21.324], [2.296, 3.383, 19.002], [9.292, 8.994, 21.498], [2.295, -0.045, 22.902], [7.746, 5.282, 19.251], [3.612, 1.236, 16.64], [2.553, 6.715, 14.854], [9.014, 1.771, 15.028], [4.333, 0.24, 14.974], [1.331, 2.115, 11.153], [0.333, 8.885, 13.422], [0.809, -0.056, 19.756], [5.563, 1.634, 17.27], [5.859, 8.467, 15.151], [8.642, 5.632, 11.242], [8.61, 8.37, 14.992], [7.033, -0.056, 19.142], [6.895, 8.234, 12.992], [7.34, 7.348, 15.98], [1.918, 5.811, 13.16], [9.515, 2.767, 13.562], [9.405, 8.934, 18.222], [6.76, 1.336, 15.237], [8.099, 4.191, 13.213], [2.298, 0.618, 13.67], [0.847, 9.045, 16.7]]}, "run_times": ["melt and quench of 2 cells with the learned potential PET-MAD, 64 runs (162 atoms): 3,599 to 6,695 s each on 4 vCPUs (AMD EPYC, Intel Xeon).", "r²SCAN relaxation, 128 runs (162 atoms): 122 to 796 s each on 16 vCPUs (AMD EPYC, Intel Xeon).", "HSE06 single point, 4 runs (162 atoms): 448 to 781 s each on 16 vCPUs (AMD EPYC, Intel Xeon)."]}